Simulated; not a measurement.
{"formula": "SrMnCoP2", "space_group": "I-4m2", "property": "magnetic ground state among collinear orders", "method": {"name": "r²SCAN", "program": "dft", "known_error": "On metals of V to Ni other than oxides and halides in our tests, it told rightly whether a magnet has a net moment or is an antiferromagnet in 82 of 96, made strong magnets' net moments 14% too large on average, and gave moments to 13 of 22 that have no magnetic order. Its competing phases and elements may have used any of our builds. Put on one zero, their energies agreed within 0.13 meV per atom in nine of ten, but about one magnetic run in fifty ended in another state."}, "notes": ["The moments are spins alone, and a site's is that within a sphere whose radius is about 0.4 of its atom's shortest bond.", "The polarisation is averaged over about 0.1 eV.", "Moments that are too large can reverse the polarisation's sign, as they do in iron.", "r²SCAN puts the magnetic metals Cr, Fe and Co too low in energy beside many of their compounds, so one that has been made can seem unstable, most of all where that element is among its competing phases.", "In our tests r²SCAN made most magnetic metals' net moments too large, a few by over half. A weak moment can be several times too large, and even a large one may not be real."], "caution": "Some of these results are doubtful; see the notes after them.", "structure": {"cell": {"a": 3.832, "c": 12.074}, "sites": [["Sr", "2a", 0, 0, 0], ["Mn", "2c", 0, 0.5, 0.25], ["Co", "2d", 0, 0.5, 0.75], ["P", "4e", 0, 0, 0.3548]], "relaxed_in": "r²SCAN", "starting_structure": "a calculated one from the Open Quantum Materials Database"}, "values": {"magnetic_order": "ferrimagnetic", "kind_of_order_is_decided_in_this_method": true, "net_moment_μB_per_formula_unit": 1.92, "magnetisation_T": 0.25, "site_moments_μB": {"Mn": 3.02, "Co": -1.31, "P": -0.07}, "spin_polarisation_at_fermi_level_percent": 52, "list_of_orders": [{"order": "the ground state's order (spins opposed in all of the Co–Mn pairs at 2.71 Å, none of the Mn–Mn pairs at 3.83 Å and all of the Co–Mn pairs at 6.04 Å)", "energy_meV_per_magnetic_atom": 0}, {"order": "spins opposed in all of the Co–Mn pairs at 2.71 Å, none of the Mn–Mn pairs at 3.83 Å and none of the Co–Mn pairs at 6.04 Å", "energy_meV_per_magnetic_atom": 28}, {"order": "spins opposed in half of the Co–Mn pairs at 2.71 Å, all of the Mn–Mn pairs at 3.83 Å and all of the Co–Mn pairs at 6.04 Å", "energy_meV_per_magnetic_atom": 42}]}, "ground_state": {"method": "r²SCAN", "program": "dft", "energy_above_hull_meV_per_atom": 62}, "notes_on_the_results": {"notes": ["By their coarse meshes of k-points, the list's energies can be several meV off.", "Spins are opposed in all of the Co–Mn pairs at 2.71 Å and in none of the Co–Co pairs at 3.83 Å.", "This is the lowest state found from ten collinear starts. The list's distances and energies, per Mn or Co atom, are from rougher runs with fewer k-points, on the structure relaxed from parallel spins. Some spins of a parallel start turned over by themselves, so there is no relaxed parallel state to compare with. The list leaves out further states, from +50 up.", "It isn't a half-metal: the minority spin has a gap of 0.16 eV, but the Fermi level lies 0.12 eV above it."]}}